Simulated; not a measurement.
{"material": "amorphous SiO₂/largely crystalline HfO₂ with an oxide layer of 50% Lu and 50% Pm", "family": "dipole layers between amorphous silica and largely crystalline hafnia", "design": {"dopant": "Lu", "codopant": "Pm", "share": 50}, "added_cations_1e14_per_cm2": {"Lu": 3.63, "Pm": 3.63}, "method": "Learned potentials made this structure. NEP89 quenched the two films, and PET-MAD relaxed them, and then, with every mass set to 25 u, melted the middle of the stack at 5000 K, held it at 3200 K for 4.5 ps, cooled it to 1400 K in 9 ps and then to 100 K, and relaxed it. r²SCAN in our DFT code at 500 eV (PAW, Γ point, dipole correction) then relaxed it for up to 12 steps, towards 0.12 eV/Å. Atoms tagged 0 stayed where the potentials put them, and those tagged 2 moved as one body. The undoped stacks' and crystalline oxides' values were calculated beforehand in our DFT code, with the same PAW files. A threshold shift is the vacuum step of a blank, which is the same stack with a layer of HfO₂, less this stack's. The learned potential is poor for open 4f shells, so it melted La in place of Pm, and only the DFT relaxation tells the two apart. There Pm is trivalent, with its 4f electrons held in the core, so their levels are left out of the gap.", "check_against_measurements": "This method missed its check: for six elements, differences between mean shifts were 0.32 V off, where 0.25 was allowed and predicting no change gives 0.44. That supports a large change's direction, and not its size. The other quantities are unchecked. No measured shift was compared for Lu. No measured shift was compared for Pm.", "limits": "There is no silicon channel, gate metal or fixed charge, and the layer was put at the interface by hand. The potentials have no explicit long-range electrostatics. PET-MAD's energies favour large dipoles more than r²SCAN's do, so it probably exaggerates differences between layers. The slab's free faces can set its gap. The melt's height is fixed by an assumed volume for each oxide, which the added thickness mostly repeats.", "note": "This is one small glass. Its step scatters from glass to glass by 0.6 to 1.2 V, depending on the layer, so only the mean of many is a prediction. A state's shares are as our DFT code divides it among the atoms, and another division would give other shares.", "caution": "Some of these results are doubtful; see the notes after them.", "zero_of_the_shifts": "The blank only adds HfO₂ to HfO₂, which should shift nothing, yet its vacuum step lies 0.26 ± 0.05 V from that of the stack with no layer, for an unknown cause. So the zero of these shifts is unsure by about that much, and those from the blank were mostly more negative than the measured ones.", "threshold_shift_of_all_cells_V": {"mean": -0.48, "standard_error": 0.073, "cells": 127, "mean_from_the_stack_with_no_layer": -0.215}, "r2SCAN": {"vacuum_step_hafnia_less_silica_eV": -1.207, "slab_gap_eV": 4.461, "highest_filled_state_shares": {"Si": 0.0, "O": 0.93, "Hf": 0.02, "Lu": 0.04, "Pm": 0.01}, "lowest_empty_state_shares": {"Si": 0.0, "O": 0.4, "Hf": 0.6, "Lu": 0.0, "Pm": 0.01}, "threshold_shift_V": -0.625, "largest_force_left_eV_per_angstrom": 0.295, "dopants": {"Lu": {"effective_coordination_number": 5.06, "oxygen_bond_angstrom": 2.212, "share_of_its_oxygens_on_Si": 0.56, "share_of_its_oxygens_on_Hf": 0.44}, "Pm": {"effective_coordination_number": 5.53, "oxygen_bond_angstrom": 2.344, "share_of_its_oxygens_on_Si": 0.55, "share_of_its_oxygens_on_Hf": 0.55}}, "Si_O_Si_bridges": 39, "oxygens_on_one_Si": 18, "O_O_bonds": 0}, "structure_from_the_learned_potentials": {"cell_angstrom": [10.5, 10.5, 29.0], "elements": "Si O O O O Si O Si O O O O O O O O Si O O O O Si Si O Si Si Si Si O O O O O O O O O Si O O O Si Si O O O Si O Si Si Si Si O O Si O O O O O O O Si Si O O Si Si O Si O O Hf O O O Hf O O Hf O Hf Hf Hf O O O Hf Hf Hf O O O O O O O O O O O Hf O Hf Hf O O O Hf Hf O Hf O Hf O O O O O Hf Hf O O O O O Hf O O O O Hf Hf O Hf O O O O O O O Hf Hf Lu O O O Lu Pm O O Lu O Lu O O O O O O Pm Pm Pm", "tags": "11111001100110100000000001110111011111111100100110011011011010110000000121211111112121121212121212212222112111111121222221222111221221112222122211111111111111111111", "positions_angstrom": [[1.375, 0.388, 11.47], [2.823, 6.19, 15.09], [5.015, 0.315, 12.658], [2.412, 9.913, 12.256], [4.073, 10.348, 10.304], [8.188, 0.898, 6.652], [1.486, 5.811, 5.003], [4.024, 9.82, 11.862], [1.218, 7.166, 12.164], [5.612, 6.841, 7.0], [10.018, 4.666, 8.262], [7.954, 3.206, 9.325], [8.512, 4.677, 13.538], [2.063, 1.444, 7.623], [8.817, 9.126, 10.174], [3.98, 1.221, 5.674], [5.26, 0.381, 6.245], [0.76, 6.857, 7.318], [5.217, 0.581, 7.846], [10.128, 4.132, 5.756], [8.543, 2.496, 6.979], [6.962, 6.324, 7.798], [1.515, 7.2, 5.912], [6.756, 0.891, 5.84], [4.861, 9.972, 8.954], [0.899, 5.9, 11.24], [9.034, 2.271, 10.104], [6.095, 1.758, 15.425], [9.312, 0.175, 5.678], [1.816, 1.909, 11.808], [7.268, 4.623, 11.359], [1.595, 4.54, 11.778], [3.102, 7.544, 6.126], [10.341, 0.02, 11.904], [8.192, 1.072, 10.84], [0.625, 3.137, 13.838], [6.279, 9.418, 9.56], [0.102, 2.925, 17.426], [1.525, 0.024, 9.896], [10.248, 1.676, 9.176], [6.461, 5.476, 9.067], [7.254, 5.624, 14.202], [1.259, 4.335, 5.716], [4.125, 8.691, 8.261], [1.335, 5.9, 9.652], [7.865, 5.227, 6.933], [2.407, 1.551, 5.993], [8.011, 9.62, 12.699], [8.792, 4.603, 11.916], [0.943, 5.465, 8.139], [9.067, 4.085, 7.011], [7.746, 9.153, 8.948], [5.417, 3.249, 10.179], [0.387, 9.993, 7.542], [8.796, 10.17, 11.414], [9.213, 0.207, 18.124], [1.448, 0.438, 5.297], [9.454, 3.159, 11.447], [5.815, 4.961, 13.844], [7.754, 7.709, 8.231], [6.77, 2.114, 13.984], [8.077, 10.421, 7.997], [6.703, 4.119, 9.895], [1.783, 3.282, 12.773], [0.643, 8.482, 5.36], [5.111, 9.277, 5.921], [0.287, 9.986, 5.919], [4.492, 8.036, 6.804], [2.027, 2.975, 5.259], [0.948, 0.635, 8.543], [1.867, 4.512, 7.219], [3.27, 3.472, 13.442], [8.531, 9.681, 22.459], [9.284, 3.76, 17.912], [4.651, 9.674, 23.945], [0.667, 8.337, 18.022], [10.08, 0.864, 19.893], [10.226, 1.818, 16.338], [6.04, 9.473, 20.281], [5.091, 4.911, 19.239], [6.86, 1.09, 19.33], [2.211, 9.626, 18.654], [0.697, 0.919, 23.556], [10.376, 9.862, 16.461], [7.416, 0.932, 22.175], [0.293, 5.948, 19.244], [9.744, 5.754, 11.355], [5.948, 0.927, 23.569], [4.782, 7.989, 19.738], [3.288, 6.165, 22.464], [3.514, 9.68, 20.304], [1.842, 9.667, 23.983], [3.476, 2.337, 20.218], [4.651, 6.168, 23.946], [7.217, 4.518, 19.257], [1.843, 6.164, 23.983], [6.113, 8.965, 17.764], [7.096, 6.18, 23.997], [1.846, 2.665, 23.982], [3.839, 6.214, 20.249], [4.701, 4.424, 21.981], [0.699, 7.917, 23.56], [4.697, 0.922, 21.984], [0.698, 4.417, 23.559], [4.88, 0.909, 19.921], [3.47, 8.158, 18.015], [4.654, 2.676, 23.938], [4.711, 2.566, 15.731], [4.542, 9.418, 16.466], [10.0, 7.821, 19.752], [0.81, 9.795, 20.07], [7.518, 9.721, 18.91], [1.273, 3.947, 16.973], [9.328, 4.659, 19.834], [9.944, 0.931, 21.972], [3.44, 9.315, 14.931], [9.948, 7.926, 21.976], [4.701, 7.916, 21.986], [9.901, 9.68, 23.93], [5.948, 4.427, 23.571], [8.534, 6.18, 22.464], [8.624, 6.363, 20.451], [7.419, 7.928, 22.179], [7.097, 2.678, 23.991], [7.094, 9.678, 23.988], [3.904, 4.851, 17.568], [7.392, 2.738, 18.387], [4.056, 0.334, 18.082], [2.17, 0.917, 22.168], [9.902, 6.175, 23.937], [8.847, 2.609, 20.251], [8.532, 2.681, 22.46], [3.287, 9.668, 22.466], [8.559, 8.494, 15.951], [7.153, 7.342, 16.862], [0.688, 8.166, 15.216], [9.946, 4.429, 21.975], [2.174, 7.915, 22.174], [7.418, 4.434, 22.18], [2.17, 4.416, 22.169], [0.707, 2.183, 18.798], [9.904, 2.677, 23.932], [5.95, 7.924, 23.573], [3.286, 2.668, 22.461], [9.387, 8.34, 14.009], [7.415, 5.623, 15.832], [7.271, 2.181, 16.473], [8.837, 9.648, 20.429], [2.395, 7.859, 13.849], [9.23, 2.057, 14.294], [4.448, 8.351, 12.394], [8.46, 7.924, 18.464], [6.067, 9.005, 13.701], [5.657, 7.895, 15.573], [4.182, 4.628, 15.094], [5.36, 2.897, 18.634], [5.862, 0.137, 15.456], [5.872, 6.633, 18.611], [7.521, 7.131, 13.632], [9.847, 10.366, 14.637], [1.65, 0.125, 17.059], [5.216, 2.662, 12.345], [3.115, 2.536, 17.689], [1.784, 6.331, 17.153]]}, "structure_after_r2SCAN": {"cell_angstrom": [10.5, 10.5, 29.0], "elements": "Si O O O O Si O Si O O O O O O O O Si O O O O Si Si O Si Si Si Si O O O O O O O O O Si O O O Si Si O O O Si O Si Si Si Si O O Si O O O O O O O Si Si O O Si Si O Si O O Hf O O O Hf O O Hf O Hf Hf Hf O O O Hf Hf Hf O O O O O O O O O O O Hf O Hf Hf O O O Hf Hf O Hf O Hf O O O O O Hf Hf O O O O O Hf O O O O Hf Hf O Hf O O O O O O O Hf Hf Lu O O O Lu Pm O O Lu O Lu O O O O O O Pm Pm Pm", "tags": "11111001100110100000000001110111011111111100100110011011011010110000000121211111112121121212121212212222112111111121222221222111221221112222122211111111111111111111", "positions_angstrom": [[1.514, 0.204, 11.492], [3.237, 6.053, 15.324], [5.205, 0.169, 12.652], [2.595, 9.748, 12.252], [4.126, 10.374, 10.317], [8.188, 0.898, 6.652], [1.486, 5.811, 5.003], [4.198, 9.713, 11.824], [1.949, 6.895, 12.142], [5.612, 6.841, 7.0], [10.018, 4.666, 8.262], [7.996, 3.17, 9.373], [8.786, 4.481, 13.481], [2.063, 1.444, 7.623], [8.875, 9.114, 10.109], [3.98, 1.221, 5.674], [5.26, 0.381, 6.245], [0.76, 6.857, 7.318], [5.217, 0.581, 7.846], [10.128, 4.132, 5.756], [8.543, 2.496, 6.979], [6.962, 6.324, 7.798], [1.515, 7.2, 5.912], [6.756, 0.891, 5.84], [4.861, 9.972, 8.954], [1.372, 5.729, 11.236], [9.126, 2.267, 10.103], [6.67, 1.556, 15.39], [9.312, 0.175, 5.678], [1.887, 1.704, 11.94], [7.717, 4.942, 11.232], [2.027, 4.28, 11.574], [3.102, 7.544, 6.126], [10.501, -0.298, 11.913], [8.39, 1.051, 10.918], [0.908, 3.315, 13.817], [6.29, 9.418, 9.549], [1.006, 2.645, 17.331], [1.566, 0.006, 9.879], [10.276, 1.668, 9.118], [6.476, 5.444, 9.054], [7.648, 5.486, 14.216], [1.259, 4.335, 5.716], [4.125, 8.691, 8.261], [1.497, 5.831, 9.602], [7.865, 5.227, 6.933], [2.407, 1.551, 5.993], [8.128, 9.484, 12.633], [9.151, 4.622, 11.886], [0.943, 5.465, 8.139], [9.067, 4.085, 7.011], [7.754, 9.151, 8.938], [5.667, 3.378, 10.565], [0.387, 9.993, 7.542], [8.932, 10.094, 11.393], [9.916, 0.1, 18.078], [1.448, 0.438, 5.297], [9.7, 3.17, 11.349], [6.164, 4.847, 13.998], [7.754, 7.709, 8.231], [7.241, 1.972, 13.925], [8.077, 10.421, 7.997], [6.886, 4.224, 10.023], [2.063, 3.154, 12.743], [0.643, 8.482, 5.36], [5.111, 9.277, 5.921], [0.287, 9.986, 5.919], [4.492, 8.036, 6.804], [2.027, 2.975, 5.259], [0.948, 0.635, 8.543], [1.867, 4.512, 7.219], [3.569, 3.236, 13.432], [9.436, 9.323, 22.404], [10.156, 3.43, 17.828], [5.556, 9.316, 23.89], [1.638, 7.798, 18.185], [10.951, 0.568, 19.821], [11.052, 1.614, 16.193], [6.943, 9.128, 20.3], [5.997, 4.563, 19.241], [7.648, 0.754, 19.293], [2.97, 9.282, 18.563], [1.602, 0.562, 23.501], [10.913, 9.943, 16.186], [8.321, 0.574, 22.121], [1.174, 5.493, 19.256], [10.246, 5.74, 11.584], [6.853, 0.569, 23.515], [5.663, 7.683, 19.688], [4.194, 5.807, 22.41], [4.386, 9.327, 20.232], [2.747, 9.309, 23.928], [4.338, 2.021, 20.184], [5.556, 5.811, 23.892], [8.093, 4.131, 19.209], [2.748, 5.807, 23.929], [6.857, 8.691, 17.823], [8.001, 5.823, 23.942], [2.751, 2.308, 23.928], [4.691, 5.886, 20.182], [5.606, 4.067, 21.927], [1.604, 7.56, 23.506], [5.602, 0.564, 21.929], [1.603, 4.06, 23.504], [5.698, 0.542, 19.87], [4.327, 7.83, 17.979], [5.559, 2.319, 23.884], [5.27, 2.328, 15.728], [5.296, 9.107, 16.472], [10.836, 7.439, 19.719], [1.703, 9.563, 20.036], [8.37, 9.404, 18.898], [2.236, 3.61, 16.899], [10.181, 4.275, 19.788], [10.849, 0.574, 21.917], [4.303, 8.926, 14.82], [10.853, 7.568, 21.922], [5.606, 7.559, 21.932], [10.806, 9.323, 23.875], [6.853, 4.069, 23.517], [9.439, 5.823, 22.41], [9.488, 5.993, 20.394], [8.324, 7.571, 22.124], [8.002, 2.321, 23.937], [7.999, 9.321, 23.934], [4.719, 4.518, 17.635], [8.236, 2.363, 18.316], [4.784, 0.059, 18.033], [3.075, 0.56, 22.113], [10.807, 5.818, 23.883], [9.712, 2.248, 20.21], [9.437, 2.324, 22.406], [4.192, 9.31, 22.411], [9.231, 8.408, 16.0], [7.925, 7.104, 16.85], [1.126, 8.539, 14.836], [10.851, 4.071, 21.921], [3.08, 7.558, 22.12], [8.324, 4.076, 22.126], [3.076, 4.059, 22.115], [1.593, 1.884, 18.698], [10.809, 2.319, 23.877], [6.855, 7.567, 23.519], [4.192, 2.311, 22.406], [9.663, 8.445, 13.907], [8.086, 5.416, 15.792], [7.933, 2.019, 16.356], [9.749, 9.317, 20.353], [2.83, 7.678, 13.912], [9.593, 2.243, 14.46], [4.694, 8.226, 12.211], [9.312, 7.613, 18.428], [6.272, 8.728, 13.607], [6.401, 7.644, 15.616], [4.46, 4.362, 15.113], [6.206, 2.568, 18.59], [6.477, -0.057, 15.458], [6.759, 6.291, 18.584], [7.93, 6.979, 13.611], [9.905, 10.52, 14.58], [2.293, -0.258, 17.004], [5.516, 2.41, 12.508], [3.973, 2.246, 17.808], [2.816, 5.896, 17.582]]}, "notes_on_the_results": {"known_limit": "Where our DFT code holds a lanthanide's 4f shell in the core, it uses pslibrary's PAW files with an added f projector. That projector was set by agreement with VASP, so a repeat in VASP isn't wholly independent. "}, "run_times": ["melt and quench of 2 cells with the learned potential PET-MAD, 64 runs (164 atoms): 2,799 to 5,466 s each on 4 vCPUs (AMD EPYC, Intel Xeon).", "r²SCAN relaxation in our DFT code, 128 runs (164 atoms): 192 to 1,588 s each on 16 vCPUs (AMD EPYC, Intel Xeon).", "HSE06 single point in our DFT code, 4 runs (164 atoms): 889 to 1,066 s each on 16 vCPUs (Intel Xeon)."]}